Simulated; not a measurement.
{"formula": "SrPdAuGa2", "space_group": "P4/nmm", "property": "Mössbauer parameters", "of": {"nucleus": "197Au"}, "method": {"name": "r²SCAN", "program": "dft", "known_error": "Those of linear gold(I) were 11 to 38% too small, and those of square-planar gold(III) up to 1.9 mm/s off, most of all where the measured one is near zero."}, "notes": ["Spin–orbit coupling is left out, which can move the gradients at and beside Au. In our tests it moved some heavy elements' by next to nothing, and Bi's in Bi₂Se₃ by over half.", "The line was fitted to shifts from −1.47 to +2.45 mm/s, so one outside that range may be further off."], "structure": {"origin_choice": 2, "cell": {"a": 4.509, "c": 10.183}, "sites": [["Sr", "2c", 0.25, 0.25, 0.2506], ["Pd", "2c", 0.25, 0.25, 0.6195], ["Au", "2a", 0.75, 0.25, 0], ["Ga", "2b", 0.75, 0.25, 0.5], ["Ga", "2c", 0.25, 0.25, 0.8653]], "relaxed_in": "r²SCAN", "starting_structure": "a calculated one from the Open Quantum Materials Database"}, "values": {"sites": {"Au": {"isomer_shift_mm_per_s": null, "quadrupole_splitting_mm_per_s": 0.85, "Vzz_1e21_V_per_m2": 8.0, "asymmetry": 0, "Vzz_axis": "along c"}}}, "ground_state": {"method": "r²SCAN", "program": "dft", "energy_above_hull_meV_per_atom": 31, "magnetic_order": "none"}, "notes_on_the_results": {"notes": ["The parameters are for atoms at rest. Velocities are for the γ ray of 77.3 keV. The splitting has the sign of eQVzz, for the ground level's tabulated quadrupole moment Q of +547 mb (Stone, IAEA, INDC(NDS)-0833, 2021).", "At Au the isomer shift comes out as +3.90 mm/s.", "By Löwdin's projections in the DFT code, Au's d orbitals hold 9.61 electrons, and dxy + dx²−y² − (dxz + dyz)/2 − dz² is 0.00, with z along the axis of Vzz. These counts move charge from anions to cations, so they compare only between sites with like neighbours, and to about 0.03 electron. A positive imbalance makes Vzz more positive, but uneven p orbitals, which aren't counted, often outweigh it.", "The isomer shift is against a source in Pt, from the density at the nucleus by a straight line that is fitted to the measured shifts of 12 sites. It misses those by nearly a fifth of their range, so the shift isn't given as a value.", "The remaining notes are on the crystal's structure and ground state.", "The crystal lies 31 meV per atom above another structure of this formula, one from OQMD in space group P4/nmm too but with its atoms arranged differently."]}, "run_times": {"this_property": ["r²SCAN single point with electric field gradients (10 atoms, 1,960 k-points): 3.3 min on 4 vCPUs (Intel Xeon).", "r²SCAN single point with electric field gradients on a coarser k-mesh as a check (10 atoms, 968 k-points): 35 s on 4 vCPUs (Intel Xeon).", "r²SCAN single point (10 atoms, 432 k-points): 17 s on 4 vCPUs (AMD EPYC).", "Together these used 17 vCPU-minutes."]}}